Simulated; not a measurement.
{"formula": "Sc2InGa", "space_group": "P4/mmm", "property": "optical response and colour of a metal", "method": {"name": "r²SCAN", "program": "dft", "known_error": "In our tests on 21 metals, its reflectance near 633 nm missed the measured one by 4 percentage points in the median, but by 19 to 28 in copper, TiN and AuAl₂, and in an earlier test by 38 in VN."}, "notes": ["The spectrum is that of independent particles, without local fields or spin–orbit coupling. The free electrons' damping isn't calculated, but taken as 0.1 eV. The transitions between bands are smeared by 0.1 eV, and their lifetimes, which would smooth peaks and dips, are left out.", "A reflectance is a flat surface's at normal incidence, and the colour is that of its mirror reflection in daylight. They and ε are means over polarisations. The film is free-standing and has that mean ε, and the sunlight is AM1.5G. The sphere is far smaller than the wavelength, and a value for a range is a mean over photon energy. The dip is the lowest clear local minimum from 390 to 750 nm, and its place is only rough.", "These are the figures of the magnetic order that is given, and can change much with that order. The plasma energy and colour can be far off if the moments are false.", "The lowest plasmon is taken as the first energy at which ε₁ rises through zero with an ε₂ under 2, or under 5 if that zero is sharp. The strongest peak of energy loss can lie far higher. Over 8 eV ε₁ often grazes zero, so the plasmon can be many eV wide, and another zero could have counted. Its energy hasn't been tested against measurement.", "The remaining notes are on the crystal's structure and ground state.", "r²SCAN can give a metal moments that are too large, or that the real one lacks, and can choose the wrong order."], "values": {"unscreened_plasma_energy_of_free_electrons_eV": 3.79, "least_unscreened_plasma_energy_over_polarisations_eV": 3.51, "polarisation_of_plasmon_and_onset": "across c", "lowest_plasmon_eV": 13.54, "interband_onset_eV": null, "reflectance_percent": {"450 nm": 51, "550 nm": 50, "633 nm": 48, "650 nm": 47}, "permittivity_at_633_nm": {"ε1": 5.3, "ε2": 18}, "dip_in_reflectance": {"wavelength_nm": 690, "reflectance_percent": 47}, "interband_ε2": {"0.5 eV": 42, "0.75 eV": 44, "1 eV": 25, "1.25 eV": 17, "1.5 eV": 17, "2 eV": 18, "3 eV": 14, "5 eV": 11}, "colour_CIELAB": {"L*": 76, "a*": -1, "b*": -1, "C*": 1}, "sunlight_absorbed_by_an_opaque_piece_percent": 46, "daylight_through_a_10_nm_film_percent": 24, "width_of_hyperbolic_range_eV": 0.0, "absorption_of_a_small_sphere_in_water_um2_per_um3": {"400 to 700 nm": 14, "700 to 1350 nm": 7.1}, "mean_interband_ε2_from_800_to_2500_nm": 28}, "structure": {"cell": {"a": 3.126, "c": 8.359}, "sites": [["Sc", "2g", 0, 0, 0.2702], ["In", "1c", 0.5, 0.5, 0], ["Ga", "1d", 0.5, 0.5, 0.5]], "relaxed_in": "r²SCAN", "starting_structure": "a calculated one from the Alexandria database"}, "ground_state": {"method": "r²SCAN", "program": "dft", "energy_above_hull_meV_per_atom": 28, "magnetic_order": "antiferromagnetic"}, "notes_on_the_results": {"notes": ["The free electrons' plasma energy is 3.79 eV (3.9 across c and 3.5 along c). The plasmon is given for light polarised across c, where the crystal conducts best. That polarisation's ε₁ first rises through zero at 1.40 eV, but with an ε₂ of 17 that is too damped to count as a plasmon. The lowest zero that is sharp, or has little loss, is the plasmon at 13.54 eV.", "Up to 8 eV, the mean ε₂ of the transitions between bands has a local peak of 12 at 4.7 eV. For light polarised across c, the ε₂ of the transitions between bands is already over 1 at 0.3 eV, the lowest energy that is looked at, so no onset is given. A clear window, in which it stays under 1 just above the plasmon, is looked for only where the plasmon lies under 5 eV.", "At 633 nm, depending on the polarisation, it reflects 48% across c and 46% along c, a contrast of 2 points.", "The absorption of a small sphere of it in water has no strong, clear peak between 0.5 and 5 eV, but rises to 45 μm² per μm³ by 5 eV. The sphere's plasmon needs ε₁ near −3.5 and a small ε₂.", "From 4.41 eV to 5.51 eV, ε₁ is negative for one polarisation and positive for another, and that is the widest of several such stretches. But to count as hyperbolic it has to be larger in size than ε₂ in both, and no such range is 0.05 eV wide. Within that stretch it comes nearest at 5.36 eV, where ε is −5.9 + 8.9i across c and 2.8 + 12i along c."]}, "run_times": {"this_property": ["r²SCAN single point with independent-particle optics (4 atoms, 2,560 k-points, 1,280-point k-mesh for the optics, 60 bands, k·p interpolation between the k-points, spin-polarised): 2.2 min on 4 vCPUs (AMD EPYC)."]}}